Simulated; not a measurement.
{"formula": "Ag2BeSiTe4", "space_group": "I-4", "property": "surface energy and band edges", "of": {"face": "(1 1 0)", "termination": "half a plane of AgBe, with Te at 0.15 Å beneath it as cut"}, "method": {"name": "r²SCAN+rVV10 on a slab, with HSE06 for the band edges that are marked so", "program": "dft", "known_error": "In our tests on ten faces, ionisation energies were on average 0.4 eV off in HSE06 and 0.8 in r²SCAN, and up to 1.1 and 1.7 too low (MgO), and seven faces' affinities 0.3 and 0.4 eV off on average, and up to 0.9 and 1.2; the surface energy is untested."}, "notes": ["The cut leaves half of one plane on each side, and a face that ends in a whole plane can have very different values.", "The cut breaks 8.0 Ag–Te (2.76 to 2.78 Å) and 4.0 Be–Te (2.44 Å) bonds per nm², for the two new faces together.", "The slab is bare and stoichiometric. A learned potential (PET-OMat) chose its cut and starting positions, from which r²SCAN+rVV10 relaxed it, with its middle held. A reconstruction may have been missed.", "The remaining notes are on the crystal's structure and ground state.", "r²SCAN+rVV10 puts Cu's and Ag's filled d levels too high, so such a compound's gap is typically 0.6 to 1.1 eV too narrow, and can close.", "With spin–orbit coupling a gap in r²SCAN+rVV10 is usually too narrow, so it needn't be nearer the real one than the gap without."], "caution": "Some of these results are doubtful; see the notes after them.", "values": {"surface_energy_J_per_m2": 0.56, "ionisation_energy_eV": 5.42, "electron_affinity_eV": 4.17, "ionisation_energy_hse06_eV": 5.69, "electron_affinity_hse06_eV": 3.99, "gap_at_face_eV": 1.25, "tensile_surface_stress_averaged_over_directions_N_per_m": 0.1, "outer_atoms_move_out_from_slab_middle_A": {"Ag": -0.75, "Be": -2.31}}, "structure": {"cell": {"a": 6.231, "c": 11.378}, "sites": [["Ag", "2a", 0, 0, 0], ["Ag", "2c", 0, 0.5, 0.25], ["Be", "2b", 0, 0, 0.5], ["Si", "2d", 0, 0.5, 0.75], ["Te", "8g", 0.2119, 0.2455, 0.6205]], "relaxed_in": "r²SCAN+rVV10", "starting_structure": "a calculated one from the Alexandria database", "slab": {"atoms": 80, "thickness_A": 22.0, "surface_cell": {"a": 8.81, "b": 11.38, "gamma": 90.0}}}, "ground_state": {"method": "r²SCAN+rVV10", "program": "dft", "energy_above_hull_meV_per_atom": 4, "magnetic_order": "none"}, "notes_on_the_results": {"notes": ["Relaxing forms new Ag–Be bonds of 2.45 Å.", "It moves Be atoms by up to 2.7 Å, so the values are of a face that has rearranged, and may no longer end as it was cut.", "The values leave out spin–orbit coupling, which takes the crystal's gap from 1.25 to 1.09 eV, and can move both band edges.", "Another cut of this face gives 0.52 J/m², as the mean of its two sides."]}, "run_times": {"this_property": ["The learned potential PET-OMat, first guess at the structure, which DFT may not use (8 atoms): 11 s on 4 vCPUs (AMD EPYC).", "The learned potential PET-OMat, screening and relaxations of candidate slabs, 4 runs (at most 128 atoms): from 78 s (1 face) to 6.8 min (14 faces) on 16 vCPUs (AMD EPYC), summing to 11 min.", "r²SCAN+rVV10 single point, 33 runs: from 11 s (16 atoms, 30 k-points) to 6.6 min (64 atoms, 45 k-points, cell with vacuum) on 16 vCPUs (AMD EPYC), summing to 46 min.", "r²SCAN+rVV10 single point, 5 runs: from 11 s (8 atoms, 54 k-points) to 28 s (8 atoms, 165 k-points) on 4 vCPUs (AMD EPYC), summing to 93 s.", "r²SCAN+rVV10 relaxation in a fixed cell, 9 runs (cell with vacuum): from 41 s (32 atoms, 6 k-points, 7 steps) to 2.9 min (40 atoms, 36 k-points, 7 steps) on 16 vCPUs (AMD EPYC), summing to 14 min.", "HSE06 single point with band energies (8 atoms, 75 k-points, bands at 4 k-points): 41 s on 16 vCPUs (AMD EPYC).", "r²SCAN+rVV10 single point with band energies, 2 runs (8 atoms, bands at 1 k-point): 8 s (75 k-points) and 9 s (32 k-points) on 4 vCPUs (AMD EPYC).", "r²SCAN+rVV10 single point with band energies, 3 runs (cell with vacuum): from 1.9 min (48 atoms, 15 k-points, bands at 17 k-points) to 3.6 min (80 atoms, 6 k-points, bands at 14 k-points) on 16 vCPUs (AMD EPYC), summing to 8.0 min.", "HSE06 single point, 3 runs (cell with vacuum): from 10 min (24 atoms, 9 k-points) to 18 min (32 atoms, 6 k-points) on 16 vCPUs (AMD EPYC), summing to 42 min.", "HSE06 single point (48 atoms, 4 k-points, cell with vacuum): 28 min on 32 vCPUs (AMD EPYC).", "Together these used 48 vCPU-hours.", "These runs were for 7 cuts of its faces together."]}}